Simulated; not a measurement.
{"formula": "BaGe4O9", "space_group": "P321", "property": "barrier to an ion's migration", "of": {"ion": "Ba", "charge": 2, "mechanism": "vacancy", "path": "the easiest that leads in all three directions"}, "method": {"name": "r²SCAN in a supercell, on paths from nudged elastic bands in the learned potential PET-MAD", "program": "The DFT code, with UPET 0.3.1 and ASE 3.30 for the paths", "known_error": "For doubly charged ions in crystals without moments we have compared only four barriers with measurements, which plain r²SCAN missed by 0.1 to 0.3 eV, three of them too low; the highest of those barriers is about 2.7 eV."}, "notes": ["The barrier is the least energy, above the lowest form of one isolated vacancy, at which the hops that were found join into one network in three directions. The energy to make the vacancy, its binding to other defects, and zero-point motion are left out.", "The supercell has 84 atoms and repeats every 9.5 Å, with the crystal's lattice held. The vacancy is made by removing Ba²⁺, against a uniform background charge, so no polaron goes with it.", "The potential's own figures come from structures that the learned potential PET-MAD relaxed and DFT didn't. The potential was trained on r²SCAN, and has no notion of charge.", "Within one search, any second potential only recalculates the energies, with no atom moved, and its figures aren't given here.", "The search follows a limited number of forms and hops, and can miss a lower path.", "Fixed settings of the search for hops, unless a run says otherwise: BFGS relaxes the defect's forms to 0.015 eV/Å or for 150 steps, whichever comes first. Each hop is first relaxed halfway along, in up to 5 of the roomiest ways past the atoms in between. Only hops that may bear on a barrier, and a few more, get a band, by one of those ways. Another way gets one only if its middle lies below that band's top, so a lower way can be missed. A band starts with 5 to 9 images between its ends, and has springs of 1 eV/Å² and the improved tangent. FIRE moves it to 0.3 eV/Å or for 25 steps, and then, with its top image climbing and looser limits for the others, to 0.04 eV/Å or for 80 steps. A band that passes a resting place is split there. A top image that hasn't settled is then moved on its own, by BFGS. A hop is given up if its ends relax to other places, if over 0.12 eV/Å is left on its top image, or if an atom jumps over 2.2 Å between images. In a larger cell BFGS relaxes each form and saddle to 0.01 eV/Å or for 110 steps, with a saddle kept from moving along its unstable mode, or along its band if none is found. It counts as lost there if its fastest atom's distance to one of its 4 nearest neighbours changes by over 0.3 Å. Any band still running 120 minutes into the search is stopped, and so is any relaxation at 180 minutes.", "Fixed settings of the denser bands in PET-MAD: up to 12 hops that still have no saddle, and may decide the easiest path or the barrier that was asked for, get such bands from two starts, and keep the lower. Those have 7 to 35 images between their ends, whatever number the run has set, and springs of 5 eV/Å². FIRE moves them whole for up to 250 steps, and only then do their top images climb, by BFGS. They are given up 220 minutes into the search, and in this potential the search's other two limits on time are 180 minutes longer than usual.", "Fixed settings of DFT's correction of a hop: it takes up to 10 quasi-Newton steps, which start from the potential's force constants and move no atom over 0.2 Å. They end once the next is predicted to change the energy by under 0.02 eV, or 0.06 after the last that is allowed, and that change is added. A saddle whose first forces reach 0.15 eV/Å (rms) is also tested by a step off it, if any step is left.", "The remaining notes are on the crystal's structure and ground state.", "The gap in r²SCAN is typically 20 to 30% too narrow, by our tests."], "caution": "Some of these results are doubtful; see the notes after them.", "values": {"barrier_in_all_three_directions_eV": 4.61, "hops_calculated_in_DFT": [{"between": "two Ba sites", "length_Å": 6.74, "direction": "along ⟨1 −1 0⟩", "saddle_above_the_lowest_form_eV": 4.61}], "neighbours_of_the_moving_ion": {"at_the_limiting_saddle": "8 O at 2.41 to 2.81 Å and 4 Ge at 2.91 to 3.29 Å", "nearest_other_atom_there": "Ge at 3.52 Å", "nearest_O_there_had_they_not_moved": "2.06 to 3.18 Å", "nearest_O_when_it_is_on_its_lattice_site": "8 at 2.73 to 3.03 Å"}, "by_the_learned_potential_alone": {"barrier_in_all_three_directions_without_size_correction_eV": null, "energies_along_the_limiting_hop_without_size_correction_eV": [0.0, 0.77, 2.92, 4.46, 4.22, 4.05, 4.34, 4.58, 3.25, 0.75, 0.0], "limiting_hop_bows_by_Å": 1.7}}, "structure": {"cell": {"a": 11.649, "c": 4.755}, "sites": [["Ba", "3e", 0.332, 0, 0], ["Ge", "1a", 0, 0, 0], ["Ge", "2d", "1/3", "2/3", 0.1011], ["Ge", "3f", 0.821, 0, 0.5], ["Ge", "6g", 0.1498, 0.6625, 0.5916], ["O", "3f", 0.5179, 0, 0.5], ["O", "6g", 0.0636, 0.1518, 0.2352], ["O", "6g", 0.1115, 0.7868, 0.6916], ["O", "6g", 0.182, 0.5885, 0.8752], ["O", "6g", 0.2502, 0.5137, 0.3256]], "relaxed_in": "r²SCAN", "starting_structure": "a calculated one from the Materials Project"}, "ground_state": {"method": "r²SCAN", "program": "dft", "energy_above_hull_meV_per_atom": 0, "magnetic_order": "none"}, "notes_on_the_results": {"notes": ["The path also needs 1 other kind of hop, with a lower saddle, which this calculation left to the potential. The search tries no hop longer than 7.0 Å, and the 4.61 eV hop is nearly that long, so it may have missed a lower path.", "The barrier isn't corrected for the strain between the defect and its periodic copies, which is often worth 0.1 eV. The potential's correction, from a cell of 252 atoms (15.0 Å), wasn't applied, since its energies shift there against each other by up to 0.44 eV, which is more than strain would explain, so the cell's size may matter more than usual. With the larger cell's energies, the potential's own barrier would go from 4.58 to 4.65 eV. No elastic band was run there, and its forms and saddles were only relaxed again, so one of them may have turned into another. By a sum over point charges, the charge's interaction with its copies makes the barrier too high by about 1.7 eV divided by the static permittivity, which wasn't calculated.", "In the potential, and before any correction for the cell's size, the limiting hop has a resting place on the way, 0.53 eV below the saddle.", "On the potential's vacancy and saddle, r²SCAN found forces of 0.12 eV/Å (rms). Relaxing them in r²SCAN moved atoms by up to 0.09 Å. That took 1 step for the vacancy and 1 step for the saddle.", "Of 3 candidate hops, the potential has a finished band for each. With no correction for the cell's size, it has the limiting hop's top at 4.58 eV. The lowest hops that this calculation left to the potential are one of 4.75 Å along c, with its top at 1.22 eV; one of 6.70 Å along ⟨1 −1 0⟩, at 4.73 eV.", "The easiest path, which crosses the crystal along c, takes 1.12 eV, by a calculation that rests partly on structures which only the potential relaxed.", "The potential's own barrier has no value, since the top of a hop that may decide the barrier changes from 1.22 to 0.85 eV between supercells of 84 and 252 atoms. Taken as they stand, its energies give 4.58 eV in this supercell. The potential's own barrier is rough, as any over 3 eV is, since a potential learns few cells that are so squeezed."]}, "run_times": {"this_property": ["The learned potential PET-MAD, relaxations and nudged elastic bands for a vacancy's hops, then single points of the smaller cell in PET-OMat (83 atoms, at least 3 paths, minima and saddles relaxed again with 251 atoms): 14 min on 16 vCPUs (AMD EPYC).", "The learned potential PET-MAD, finite-difference Hessian to precondition DFT's steps, 2 runs (83 atoms): 89 to 90 s each on 4 vCPUs (AMD EPYC).", "r²SCAN single point, 4 runs (83 atoms, 1 k-point, charged cell): 20 to 25 s each on 4 vCPUs (AMD EPYC), summing to 90 s.", "Together these used 4.0 vCPU-hours."]}}